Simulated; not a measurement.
{"formula": "SiTe", "space_group": "R-3m", "property": "relaxed structure and formation energy", "method": {"name": "r²SCAN+rVV10", "program": "dft", "known_error": "On layered crystals in our tests, it missed measured formation enthalpies by 0.08 eV per atom and volumes by 1.9% on average. Its competing phases and elements may have used any of our builds. Put on one zero, their energies agreed within 0.13 meV per atom in nine of ten, but about one magnetic run in fifty ended in another state."}, "notes": ["A learned potential took the relaxation's first steps, and DFT finished it. No distortion of lower symmetry was looked for, except any that an order of spins or orbitals brings, so the crystal may be unstable against one.", "The values with spin–orbit coupling rest on a further run, with no atom moved. All the others leave it out.", "The hull is built from a list of measured and predicted phases of these elements, in the same method. Most of those were relaxed by a learned potential and then loosely by DFT, which in a few left the potential's cell as it was.", "The states at the Fermi level are averaged over about 0.1 eV.", "The formation energy is relative to diamond Si and trigonal Te."], "values": {"formation_energy_eV_per_atom": 0.052, "energy_above_hull_meV_per_atom": 132, "cohesive_energy_eV_per_atom": 3.61, "band_gap_eV": 0.0, "states_at_fermi_level_per_eV_per_atom": 0.08, "unenhanced_sommerfeld_coefficient_mJ_per_K2_per_mol_of_atoms": 0.18, "density_g_per_cm3": 5.02, "volume_Å3_per_atom": 25.75, "magnetic_order": "none", "formation_energy_with_spin_orbit_eV_per_atom": 0.058, "band_gap_with_spin_orbit_eV": 0.0, "states_at_fermi_level_with_spin_orbit_per_eV_per_atom": 0.06, "dimensions_of_bonding": 2, "is_polar": false, "nearest_neighbours_Å": {"Si–Te": 2.67}, "neighbours": {"Si": "3 Te at 2.67 Å and 3 Si at 2.70 Å", "Te": "3 Si at 2.67 Å"}, "lowest_mixture_of_other_formulas": [{"formula": "Si2Te3", "space_group": "P1", "share_of_atoms": 0.833, "formation_energy_eV_per_atom": -0.097, "structure_is_from": "our own calculations"}, {"formula": "Si", "share_of_atoms": 0.167}], "energy_above_that_mixture_meV_per_atom": 132}, "measured": ["Measured on SiTe (amorphous): optical gap 1.24 eV (mobility edge to mobility edge transition, pump-probe reflectivity)."], "structure": {"cell": {"a": 3.858, "c": 23.968}, "sites": [["Si", "6c", 0, 0, 0.1986], ["Te", "6c", 0, 0, 0.4064]], "relaxed_in": "r²SCAN+rVV10", "before_relaxation": {"source": "a calculated one from the Alexandria database", "space_group": "R-3m", "cell": {"a": 3.888, "c": 25.393}, "sites": [["Si", "6c", 0, 0, 0.1965], ["Te", "6c", 0, 0, 0.4115]]}}, "notes_on_the_results": {"notes": ["Through its 3 Te, Si shares corners with 6 Si (Si–Te–Si 92°).", "The strongest bonds, judged by their lengths, form layers, and the shortest contact between those is Si–Si at 2.70 Å.", "Another structure of this formula, one from Alexandria in space group Cmc2_1, lies 74 meV per atom below the crystal. That structure has a formation energy of −0.022 eV per atom and 28.6 Å³ per atom, and is listed with 4 atoms in its primitive cell. On its own mesh of k-points, that structure's gap is 0.7 eV in r²SCAN+rVV10 (a full calculation, which looks between those k-points, may find it up to 1 eV narrower, or closed).", "No moments survive from a start with parallel spins.", "It has no gap, as the valence and conduction bands overlap, by at least 0.26 eV.", "With spin–orbit coupling it has no gap, as the valence and conduction bands overlap by at least 0.16 eV. Without it there is none, as they overlap by at least 0.26 eV. The two overlaps come from different k-points, so a change in them needn't all be the coupling's."]}, "run_times": {"relaxation_and_ground_state": ["The learned potential PET-MAD, first guess at the structure, which DFT may not use (4 atoms): 11 s on 4 vCPUs (AMD EPYC).", "r²SCAN+rVV10 single point, 3 runs (4 atoms): from 3 s (432 k-points, light settings) to 5 s (100 k-points, spin-polarised) on 4 vCPUs (AMD EPYC), summing to 12 s.", "r²SCAN+rVV10 relaxation (4 atoms, 432 k-points, 6 steps): 8 s on 4 vCPUs (AMD EPYC).", "r²SCAN+rVV10 relaxation (4 atoms, 2,646 k-points, 4 steps): 13 s on 16 vCPUs (Intel Xeon).", "r²SCAN+rVV10 single point with band energies, 3 runs (4 atoms, 400 k-points): from 4 s (bands at 27 k-points) to 7 s (bands at 276 k-points) on 4 vCPUs (AMD EPYC), summing to 15 s.", "r²SCAN+rVV10 single point with band energies (4 atoms, 400 k-points, bands at 837 k-points): 13 s on 16 vCPUs (Intel Xeon).", "r²SCAN+rVV10 single point with density of states (4 atoms, 1,350 k-points): 7 s on 4 vCPUs (AMD EPYC).", "r²SCAN+rVV10+SOC single point with density of states (4 atoms, 1,350 k-points): 17 s on 16 vCPUs (Intel Xeon).", "r²SCAN+rVV10+SOC single point with band energies (4 atoms, 1,350 k-points, bands at 10 k-points): 12 s on 16 vCPUs (Intel Xeon).", "Together these used 18 vCPU-minutes."]}}